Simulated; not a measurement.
{"material": "amorphous SiO₂", "defect": "Ir in place of Si", "method": "These results are calculated by density functional theory, in the hybrid HSE06 unless a key names another functional. The film is modelled by 6 periodic cells, with no surface, which were chosen from 12 for a low energy, a wide gap and few dangling bonds. First the learned potential PET-MAD-S 1.6 quenched them from the melt at about 80 K/ps, with springs to keep hot anions from pairing. r²SCAN then aged each by keeping whichever of over 100 local disturbances lowered it, and r²SCAN+rVV10 relaxed it to zero stress. Plain r²SCAN then relaxed its atoms once more. Each site is a random Si atom of a cell. The film only relaxes about the defect, and isn't melted or annealed with it, so an impurity that was there during growth may be bonded otherwise. Our plane-wave PAW DFT code relaxed each charge at fixed volume and spin, first in r²SCAN (500 eV) from distorted starts and from the neighbouring charges' structures, and then in HSE06 (450 eV) from the best of those, at the k-point (¼, ¼, ¼), with Γ too for the band edges. Spin–orbit coupling and zero-point motion are left out. Charged cells have Kumagai and Oba's correction, and vertical levels that of Gake et al., both in our own code, with the film's dielectric constants from perturbation theory in r²SCAN, at Γ in one to three of its cells.", "known_error": "In our tests, mostly on vacancies, H and main-group guests in oxides and nitrides, a site's thermodynamic level in HSE06 moved by 0.05 eV in VASP at the same structures (root mean square), by 0.2 in a cell four times as large, and by 0.2 with 60% more starts, which moved a mean of six sites by 0.1. Most hardly moved, and a few by 1 eV or more. Those starts moved HSE06's vertical levels by 0.4 eV, and formation energies in both HSE06 and r²SCAN by 0.2, apart from two sites in Si₃N₄. Where we compared them, HSE06's gaps of such cells lay from about 1.5 eV under measured ones (SiO₂ and AlN) to about 1 over (Nb₂O₅), so whether a level near an edge is in a real film's gap isn't settled.", "check_against_measurements": "In HSE06, eleven vertical levels in amorphous oxides were 0.9 eV from measured absorption, photoemission and detrapping energies (root mean square), which misses our bar of 0.6, though an absorption also has the attraction that these leave out. The error in a change was 1.2 eV, against 2.1 for predicting none. HSE06's thermodynamic levels in two silicate glasses failed against redox potentials in melts: under 80% of pairs were in order, and changes were worse than predicting none. A melt compensates each charge and these cells don't, and the errors follow the defect's charge, by about 1 eV for each unit.", "warnings": ["Some of these results are doubtful; see the notes after them."], "definitions": "A level is the Fermi level at which two relaxed charges are equal in energy, whatever barrier lies between them. A vertical level keeps the atoms of its first charge, and has no attraction between electron and hole. Each method's edges are its own highest filled and lowest empty levels of the same cell with nothing added. They can be tail states, and they and the film's own traps can lie on the miscoordinated atoms that a fast quench leaves. U is the level at which a charge gains an electron less that at which it loses one. It is given only at sites where every carrier is on or beside the defect, and the spin on the Ir changes in both steps with no bond between anions made or broken, so its mean needn't be the difference of the mean levels. A carrier counts as spread if under about half of it lies in a sphere of 15 atoms' volume. So small a cell can't hold a shallow, hydrogen-like state. A state with no unpaired electron is spin-restricted. Each method has its own state of each charge, which is the lowest that it found, except that one with a spread carrier has to be 0.7 eV lower to count, and one with a carrier trapped elsewhere 0.5 eV. Charges that weren't tried can be lower, as the film itself can trap further carriers. A bond is any contact within 0.45 Å of the covalent radii's sum that no third atom bridges at over 80°. Formation energies have the Fermi level at the method's own valence edge, and exchange atoms with fcc Ir and Si. They leave out what the glass itself gained, where undoing the defect shows a gain. If the Ir held all the change, its formal valence would be the charge plus 4. An atom's spin or share is that in its Voronoi cell.", "charges_tried": ["+1", "0", "−1", "−2"], "charges_left_out_as_too_large_for_the_cell": ["−3"], "site": "6 of 6", "place_angstrom": [1.46, 2.62, 6.36], "bonds_of_the_Si_that_was_there_in_r2scan": "O at 1.60, O at 1.61, O at 1.63, O at 1.63 Å", "the_host_cells_atoms_by_number_of_bonds_in_r2scan": {"O": {"2": 72}, "Si": {"4": 36}}, "structure_before_relaxing_made_from_the_r2scan_host": {"lattice_angstrom": [[11.895, -0.315, -0.535], [-0.315, 11.763, -0.245], [-0.535, -0.245, 11.568]], "positions_angstrom": {"O1": [7.01, 2.31, 7.44], "O2": [3.79, 7.68, 5.48], "O3": [6.27, 6.72, 5.61], "O4": [5.13, 6.77, 0.76], "O5": [3.93, 9.84, 2.13], "O6": [6.2, 2.15, 0.77], "O7": [4.77, 0.91, 2.58], "O8": [8.99, 0.63, 6.83], "O9": [10.83, 5.07, 5.82], "O10": [11.4, 1.51, 8.77], "O11": [4.18, 3.23, 3.4], "O12": [0.66, 2.2, 5.0], "O13": [10.05, 10.08, 6.47], "O14": [0.04, 6.63, 8.41], "O15": [2.13, 10.5, 0.28], "O16": [8.41, 5.44, 6.81], "O17": [2.08, 1.24, 6.97], "O18": [3.14, 10.77, 6.29], "O19": [2.69, 3.73, 0.5], "O20": [10.22, 3.77, 8.01], "O21": [8.09, 3.7, -0.16], "O22": [11.34, 9.87, 0.41], "O23": [8.19, 1.07, -0.55], "O24": [7.39, 6.51, 1.95], "O25": [7.14, 1.1, 5.07], "O26": [2.71, 5.65, 10.67], "O27": [1.07, 5.8, 0.58], "O28": [11.13, 7.71, 5.82], "O29": [10.66, 0.18, 4.89], "O30": [2.34, 1.82, 2.39], "O31": [4.39, 5.68, 4.0], "O32": [10.57, 6.44, 10.13], "O33": [2.72, 7.92, 7.86], "O34": [10.15, 0.17, 10.63], "O35": [3.76, 1.35, 0.21], "O36": [8.92, 3.07, 5.81], "O37": [5.31, 3.92, 5.64], "O38": [3.78, 5.61, 7.1], "O39": [8.96, 4.37, 2.26], "O40": [5.44, 11.28, 0.52], "O41": [9.53, -0.34, 1.28], "O42": [0.64, 4.11, 9.96], "O43": [2.88, 8.02, 0.55], "O44": [6.59, 4.36, 3.34], "O45": [10.07, 8.13, 8.19], "O46": [5.7, 10.63, 5.77], "O47": [10.46, 4.79, 0.2], "O48": [4.04, 7.93, 10.1], "O49": [5.84, 2.22, 9.77], "O50": [2.49, 10.02, 9.41], "O51": [0.55, 3.34, 7.46], "O52": [8.44, 6.0, 4.28], "O53": [2.68, 3.6, 5.96], "O54": [6.37, 9.0, 1.28], "O55": [4.45, 3.1, 7.88], "O56": [3.46, 1.0, 4.77], "O57": [0.42, 8.62, 10.13], "O58": [10.0, 2.28, 0.91], "O59": [5.52, 7.82, 3.32], "O60": [1.1, 1.72, 0.12], "O61": [11.25, 7.17, 1.14], "O62": [8.12, 10.59, 4.76], "O63": [6.15, 10.86, 3.13], "O64": [8.51, 7.96, 6.07], "O65": [1.36, 9.08, 2.39], "O66": [5.13, 0.51, 7.88], "O67": [4.7, 9.65, 8.07], "O68": [0.16, 11.23, 9.79], "O69": [-0.16, 0.5, 3.05], "O70": [0.94, 11.39, 4.85], "O71": [10.65, 9.41, 2.6], "O72": [1.41, 6.48, 6.14], "Si73": [6.69, 2.12, 11.11], "Si74": [2.58, 0.16, 5.86], "Si75": [11.22, 7.31, 8.96], "Si76": [-0.22, 8.99, 2.05], "Si77": [2.59, 9.38, 1.37], "Si78": [11.45, 6.03, 0.0], "Si79": [4.05, 4.07, 6.67], "Si80": [5.48, 10.26, 1.8], "Si81": [9.93, 8.48, 6.62], "Si82": [5.12, 0.99, 1.01], "Si83": [1.14, 10.05, 10.3], "Si84": [6.65, 11.24, 4.6], "Si85": [9.39, 3.79, 0.82], "Si86": [8.01, 1.81, 6.27], "Si87": [10.57, 10.74, 1.59], "Si88": [7.88, 6.53, 5.71], "Si89": [9.61, 0.86, 0.18], "Si90": [4.62, 10.83, 6.95], "Si91": [1.51, 4.69, 11.2], "Si92": [9.32, 11.23, 5.64], "Si93": [5.01, 7.03, 4.63], "Si94": [6.11, 7.49, 1.82], "Si95": [2.91, 6.91, 6.63], "Si96": [7.85, 5.31, 2.94], "Si97": [2.47, 2.16, 0.8], "Si98": [-0.25, 3.35, 8.85], "Si99": [0.13, 0.71, 4.62], "Si100": [9.59, 4.33, 6.61], "Si101": [5.17, 4.27, 4.07], "Si102": [5.61, 2.02, 8.21], "Si103": [-0.3, 0.79, 10.53], "Si104": [3.52, 8.88, 8.88], "Si105": [3.64, 1.73, 3.36], "Si106": [3.45, 6.96, 11.27], "Si107": [-0.07, 6.61, 6.78], "Ir108": [1.46, 2.62, 6.36]}}, "gap_in_hse06_ev": 7.48, "gap_in_r2scan_ev": 6.37, "levels": [{"charges": "+1/0", "above_valence_edge_in_hse06_ev": 2.1, "below_conduction_edge_in_hse06_ev": 5.38, "above_valence_edge_in_r2scan_ev": 1.35}, {"charges": "0/−1", "above_valence_edge_in_hse06_ev": 4.32, "below_conduction_edge_in_hse06_ev": 3.16, "above_valence_edge_in_r2scan_ev": 3.62}, {"charges": "−1/−2", "above_valence_edge_in_hse06_ev": 6.33, "below_conduction_edge_in_hse06_ev": 1.15, "above_valence_edge_in_r2scan_ev": 5.42}], "vertical_levels": [{"from_charge": "+1", "to_charge": "0", "above_valence_edge_in_hse06_ev": 3.73, "below_conduction_edge_in_hse06_ev": 3.76}, {"from_charge": "0", "to_charge": "+1", "above_valence_edge_in_hse06_ev": 0.92, "below_conduction_edge_in_hse06_ev": 6.56}, {"from_charge": "0", "to_charge": "−1", "above_valence_edge_in_hse06_ev": 5.52, "below_conduction_edge_in_hse06_ev": 1.96}, {"from_charge": "−1", "to_charge": "0", "above_valence_edge_in_hse06_ev": 3.13, "below_conduction_edge_in_hse06_ev": 4.36}, {"from_charge": "−1", "to_charge": "−2", "above_valence_edge_in_hse06_ev": 8.06, "below_conduction_edge_in_hse06_ev": -0.58, "notes_on_hse06": ["Here it lies within the conduction band."]}, {"from_charge": "−2", "to_charge": "−1", "above_valence_edge_in_hse06_ev": 5.16, "below_conduction_edge_in_hse06_ev": 2.33}], "u_by_charge_in_hse06_ev": {"0": 2.22, "−1": 2.01}, "states_in_hse06": [{"charge": "+1", "unpaired_electrons": 0, "carriers": "on or beside the defect", "lowest_of_the_charges_tried_at_fermi_levels": "below 2.10 eV", "formation_energy_in_r2scan_ev": 8.75, "correction_included_in_hse06_ev": 0.57, "bonds_of_the_added_Ir": "O at 1.79, O at 1.79, O at 1.82, O at 1.91 Å", "other_minima": [{"uncorrected_energy_over_this_in_hse06_ev": 0.1, "unpaired_electrons": 0}, {"uncorrected_energy_over_this_in_hse06_ev": 0.21, "unpaired_electrons": 2}, {"uncorrected_energy_over_this_in_hse06_ev": 0.94, "unpaired_electrons": 4}], "unpaired_electrons_tried_in_either_method": [0, 2, 4], "starts": {"HSE06": 4, "r²SCAN": 14}, "largest_force_ev_per_angstrom": 0.024, "relaxed_positions_of_atoms_that_moved_over_0.15_angstrom": {"O12": [0.47, 2.18, 4.69], "O17": [1.87, 1.32, 6.89], "O18": [3.1, 10.94, 6.34], "O22": [11.24, 9.71, 0.35], "O42": [0.55, 4.16, 10.12], "O47": [10.55, 4.67, 0.18], "O49": [5.87, 2.37, 9.75], "O51": [0.62, 3.56, 7.68], "O53": [2.81, 3.81, 5.73], "O56": [3.44, 1.16, 4.8], "O69": [-0.23, 0.36, 2.93], "O70": [1.02, 11.39, 4.71], "Si79": [4.22, 4.12, 6.62], "Si87": [10.46, 10.61, 1.49], "Si98": [-0.33, 3.4, 9.03], "Si99": [0.09, 0.54, 4.48], "Ir108": [1.28, 2.96, 6.12]}}, {"charge": "0", "unpaired_electrons": 1, "carriers": "on or beside the defect", "lowest_of_the_charges_tried_at_fermi_levels": "above 2.10 eV and below 4.32 eV", "formation_energy_in_r2scan_ev": 10.1, "bonds_of_the_added_Ir": "O at 1.87, O at 1.88, O at 1.89, O at 1.92 Å", "atoms_with_most_spin": [{"atom": "Ir108", "spin": 0.66}, {"atom": "O12", "spin": 0.13, "from_the_added_atom_angstrom": 1.9, "bonds": "Si at 1.62, Ir at 1.92 Å"}, {"atom": "O51", "spin": 0.11, "from_the_added_atom_angstrom": 1.9, "bonds": "Si at 1.63, Ir at 1.89 Å"}], "other_minima": [{"uncorrected_energy_over_this_in_hse06_ev": 0.27, "unpaired_electrons": 3}], "unpaired_electrons_tried_in_either_method": [1, 3, 5], "starts": {"HSE06": 2, "r²SCAN": 16}, "largest_force_ev_per_angstrom": 0.036, "relaxed_positions_of_atoms_that_moved_over_0.15_angstrom": {"O7": [4.9, 1.05, 2.62], "O10": [11.55, 1.61, 8.73], "O12": [0.81, 2.04, 4.7], "O17": [1.91, 0.94, 6.92], "O22": [11.24, 9.77, 0.34], "O23": [8.25, 1.13, -0.75], "O27": [1.12, 5.87, 0.89], "O29": [10.86, 0.07, 4.96], "O32": [10.7, 6.46, 10.25], "O41": [9.47, -0.37, 1.09], "O42": [0.39, 4.21, 10.38], "O51": [0.96, 3.8, 7.93], "O53": [2.62, 3.72, 5.84], "O61": [11.16, 7.14, 1.26], "O69": [-0.28, 0.42, 2.94], "O70": [1.06, 11.24, 4.58], "Si74": [2.6, 0.05, 5.72], "Si87": [10.46, 10.68, 1.47], "Si91": [1.48, 4.74, 11.45], "Si98": [-0.19, 3.53, 9.05], "Si99": [0.19, 0.55, 4.47], "Ir108": [1.23, 2.62, 6.48]}}, {"charge": "−1", "unpaired_electrons": 0, "carriers": "on or beside the defect", "lowest_of_the_charges_tried_at_fermi_levels": "above 4.32 eV and below 6.33 eV", "formation_energy_in_r2scan_ev": 13.72, "correction_included_in_hse06_ev": 0.27, "bonds_of_the_added_Ir": "O at 1.93, O at 1.93, O at 1.95, O at 2.00 Å", "other_minima": [{"uncorrected_energy_over_this_in_hse06_ev": 0.09, "unpaired_electrons": 2}, {"uncorrected_energy_over_this_in_hse06_ev": 0.72, "unpaired_electrons": 4}], "unpaired_electrons_tried_in_either_method": [0, 2, 4], "starts": {"HSE06": 3, "r²SCAN": 33}, "largest_force_ev_per_angstrom": 0.015, "relaxed_positions_of_atoms_that_moved_over_0.15_angstrom": {"O8": [9.11, 0.6, 6.72], "O9": [10.96, 4.98, 5.75], "O10": [11.65, 1.59, 8.69], "O12": [0.1, 2.15, 4.55], "O17": [1.69, 1.36, 6.84], "O18": [2.94, 11.0, 6.36], "O20": [10.38, 3.71, 7.93], "O22": [11.23, 9.6, 0.25], "O23": [8.21, 1.1, -0.72], "O27": [1.15, 5.83, 0.81], "O29": [10.54, -0.23, 4.6], "O34": [10.2, 0.3, 10.49], "O41": [9.46, -0.49, 0.98], "O42": [0.44, 4.19, 10.29], "O46": [5.47, 10.71, 5.72], "O47": [10.56, 4.64, 0.21], "O51": [1.16, 3.85, 7.87], "O53": [2.67, 3.76, 5.82], "O61": [11.16, 7.0, 1.23], "O62": [7.94, 10.45, 4.92], "O69": [-0.25, 0.27, 2.77], "O70": [0.94, 11.47, 4.61], "O71": [10.49, 9.29, 2.44], "Si74": [2.39, 0.36, 5.81], "Si76": [-0.32, 8.84, 2.0], "Si87": [10.44, 10.55, 1.35], "Si90": [4.45, 10.93, 6.95], "Si91": [1.52, 4.72, 11.35], "Si92": [9.28, 11.09, 5.56], "Si98": [0.0, 3.49, 8.9], "Si99": [-0.03, 0.57, 4.35], "Ir108": [0.92, 2.98, 6.08]}}, {"charge": "−2", "unpaired_electrons": 1, "carriers": "on or beside the defect", "lowest_of_the_charges_tried_at_fermi_levels": "above 6.33 eV", "formation_energy_in_r2scan_ev": 19.14, "correction_included_in_hse06_ev": 1.32, "bonds_of_the_added_Ir": "O at 2.00, O at 2.00, O at 2.05, O at 2.09 Å", "atoms_with_most_spin": [{"atom": "Ir108", "spin": 0.77}, {"atom": "O12", "spin": 0.1, "from_the_added_atom_angstrom": 2.1, "bonds": "Si at 1.58, Ir at 2.09 Å"}], "other_minima": [{"uncorrected_energy_over_this_in_hse06_ev": 0.12, "unpaired_electrons": 1}, {"uncorrected_energy_over_this_in_hse06_ev": 0.43, "unpaired_electrons": 3}], "unpaired_electrons_tried_in_either_method": [1, 3], "starts": {"HSE06": 3, "r²SCAN": 17}, "largest_force_ev_per_angstrom": 0.027, "relaxed_positions_of_atoms_that_moved_over_0.15_angstrom": {"O1": [7.17, 2.23, 7.58], "O2": [3.75, 7.42, 5.3], "O3": [6.33, 6.77, 5.46], "O4": [5.23, 6.76, 0.56], "O5": [3.92, 9.69, 2.15], "O6": [6.08, 2.05, 0.86], "O7": [4.4, 0.67, 2.53], "O10": [11.14, 1.68, 9.32], "O11": [4.99, 2.8, 3.51], "O12": [0.36, 2.55, 4.6], "O13": [10.15, 10.12, 6.2], "O14": [0.02, 6.78, 8.43], "O17": [2.5, 1.57, 7.38], "O18": [3.02, 10.99, 6.41], "O19": [2.58, 3.82, 0.24], "O20": [10.09, 3.84, 8.12], "O21": [8.04, 3.61, 0.07], "O23": [8.2, 0.99, -0.22], "O26": [2.74, 5.67, 10.45], "O27": [0.97, 5.86, 0.1], "O29": [10.47, 0.24, 4.56], "O30": [2.61, 2.44, 2.5], "O31": [4.63, 5.42, 3.87], "O32": [10.32, 6.56, 10.02], "O33": [2.81, 7.86, 7.72], "O34": [10.16, 0.04, 10.96], "O37": [5.72, 4.05, 5.75], "O39": [9.24, 4.61, 2.21], "O41": [9.63, -0.35, 1.62], "O42": [0.75, 4.09, 9.52], "O44": [6.97, 4.39, 3.4], "O45": [10.08, 8.33, 8.09], "O46": [5.56, 10.68, 5.73], "O47": [10.45, 4.7, -0.03], "O49": [5.96, 2.14, 9.88], "O50": [2.35, 9.93, 9.33], "O51": [-0.21, 2.6, 7.37], "O52": [8.61, 6.24, 4.2], "O53": [3.26, 3.42, 5.47], "O55": [4.7, 3.18, 7.9], "O57": [0.26, 8.71, 10.23], "O58": [10.04, 2.29, 1.07], "O59": [5.43, 7.69, 3.17], "O60": [1.06, 1.71, 0.51], "O61": [11.23, 7.05, 1.02], "O65": [1.37, 8.88, 2.32], "O68": [0.18, 11.37, 9.98], "O69": [0.13, 0.31, 3.11], "O70": [0.77, 11.8, 5.29], "O71": [10.73, 9.24, 2.66], "Si73": [6.66, 2.02, 11.3], "Si74": [2.51, 0.56, 6.13], "Si75": [11.12, 7.44, 8.92], "Si78": [11.35, 6.02, -0.23], "Si79": [4.28, 3.99, 6.56], "Si81": [9.97, 8.56, 6.49], "Si82": [4.94, 0.92, 1.04], "Si87": [10.7, 10.66, 1.76], "Si89": [9.64, 0.81, 0.48], "Si91": [1.48, 4.71, 10.82], "Si92": [9.32, 11.28, 5.46], "Si93": [5.03, 6.86, 4.49], "Si95": [2.94, 6.76, 6.55], "Si96": [8.06, 5.45, 2.91], "Si97": [2.47, 2.35, 0.89], "Si98": [-0.45, 3.2, 8.8], "Si99": [0.09, 0.99, 4.63], "Si101": [5.57, 4.13, 4.14], "Si102": [5.74, 2.02, 8.29], "Si103": [-0.34, 0.85, 10.87], "Si105": [3.74, 1.8, 3.5], "Ir108": [1.47, 2.92, 6.33]}}], "notes_on_the_results": {"warnings": ["HSE06 often shares a hole between two O in silica, as at five of our six sites of Al there, where spin resonance finds it on one."]}}